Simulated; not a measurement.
{"formula": "HfCoCu", "space_group": "Cmcm", "property": "orbital make-up of the electronic states", "method": {"name": "r²SCAN, with Löwdin's projections of the states", "program": "our DFT code", "known_error": "In our tests on 61 crystals, our DFT code and VASP agreed within 0.05 eV on a centre and 1 point on a share nine times in ten, but another choice of orbitals often changes a share by 10 to 60% of itself, and typically moves a centre by 0.1 eV, or by 0.3 for an early metal's d and 0.7 for a metal's p."}, "notes": ["Our DFT code projects the states on free atoms' orbitals, made orthogonal by Löwdin's method, and our own script averages over energy, so counts and shares are approximate.", "A shell's centre is the mean energy of the middle 80% of its filled states, over all its element's atoms, and its marks are the means around their 10% and 90% points. Its count includes its share of the bonds, so a formally empty shell has one too.", "Energies are from the Fermi level, and states are counted down to −12 eV, or −17 for Hf 5d. A shell may have gaps between its marks, so its centre is a mean and needn't be a level. Weight in a distant band can pull a mark far out, and the centre too.", "Densities of states are of both spins, and are converged to about 5%, except beside narrow peaks and in dips. Those at the Fermi level are averaged over about 0.1 eV, so beside a steep edge they take in its tail.", "The rest of the states lies in shells that aren't named, such as most elements' outer s, or in no orbital, as between the atoms. Most metals' empty p shells aren't projected on, so their neighbours' counts and shares take in part of that weight.", "These states are calculated without spin–orbit coupling, which would split Hf 5d.", "The remaining notes are on the crystal's structure and ground state.", "r²SCAN puts the magnetic metals Cr, Fe and Co too low in energy beside many of their compounds, so one that has been made can seem unstable, most of all where that element is among its competing phases."], "values": {"filled_shells": {"Hf 5d": {"electrons_per_atom": 3.2, "centre_eV": -2.4, "lower_mark_eV": -4.8, "upper_mark_eV": -0.5}, "Co 3d": {"electrons_per_atom": 8.0, "centre_eV": -1.55, "lower_mark_eV": -3.4, "upper_mark_eV": -0.7}, "Cu 3d": {"electrons_per_atom": 9.7, "centre_eV": -3.36, "lower_mark_eV": -4.4, "upper_mark_eV": -1.7}}, "states_at_the_fermi_level_per_eV_per_atom": 0.73, "mean_states_per_eV_per_atom_in_ranges_from_the_fermi_level": {"−1.5 to 0 eV": 1.56, "−0.3 to 0 eV": 0.69, "0 to 0.3 eV": 0.66, "0 to 1.5 eV": 0.6}, "shares_at_the_fermi_level_percent": {"Hf 5d": 40, "Co 3d": 28, "Cu 3d": 10, "the rest": 23}, "states_at_the_fermi_level_per_eV_per_atom_of_its_element": {"Hf 5d": 0.87, "Co 3d": 0.61, "Cu 3d": 0.21}}, "structure": {"cell": {"a": 3.932, "b": 8.767, "c": 4.923}, "sites": [["Hf", "4c", 0, 0.2944, 0.25], ["Co", "4c", 0, 0.5968, 0.25], ["Cu", "4a", 0, 0, 0]], "relaxed_in": "r²SCAN", "starting_structure": "a calculated one from the Alexandria database"}, "ground_state": {"method": "r²SCAN", "program": "our DFT code", "energy_above_hull_meV_per_atom": 105, "magnetic_order": "none"}, "notes_on_the_results": {"notes": ["Within 1.5 eV of the Fermi level the density of states, per eV and atom and averaged over about 0.1 eV, is highest (3.07) at −1.20 eV. It stays above half of that from −1.73 to −0.88 eV, which reaches beyond those 1.5 eV. Within 1.5 eV of the Fermi level it is lowest (0.42) at +0.45 eV."]}, "run_times": {"this_property": ["Our DFT code, r²SCAN single point with density of states (6 atoms, 700 k-points, 4,536-point k-mesh for the density of states): 21 s on 16 vCPUs (AMD EPYC)."]}}